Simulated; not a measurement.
{"formula": "AlTiN2", "space_group": "P4/mmm", "property": "pair of antisites", "of": {"defect": "Al and Ti on each other's sites", "charge": 0}, "method": {"name": "r²SCAN supercell, relaxed in a fixed cell", "program": "dft", "known_error": "It wasn't checked against measurement; in seven tests a larger cell changed it by up to 0.34 eV, and may change it by more where the two atoms aren't neighbours or leave their sites."}, "notes": ["Two nearby atoms of unlike elements, from among Al and Ti, were exchanged in a supercell of 72 atoms that repeats every 9.3 Å, and all atoms were relaxed in the fixed cell."], "caution": "The crystal's structure or ground state is in some doubt; see the notes after the results.", "structure": {"cell": {"a": 2.927, "c": 4.204}, "sites": [["Al", "1a", 0, 0, 0], ["Ti", "1d", 0.5, 0.5, 0.5], ["N", "1b", 0, 0, 0.5], ["N", "1c", 0.5, 0.5, 0]], "relaxed_in": "r²SCAN", "starting_structure": "an ordered model of a disordered alloy, made by putting other elements into a structure from the Materials Project or the Crystallography Open Database and relaxing it with the learned potential PET-OMat"}, "values": {"energy_to_exchange_two_nearby_atoms_eV": -1.42}, "ground_state": {"method": "r²SCAN", "program": "dft", "energy_above_hull_meV_per_atom": 267, "magnetic_order": "none"}, "notes_on_the_results": {"notes": ["The pair is Al–Ti (2.95 Å), whose exchange takes −1.42 eV. Since that is below zero, the crystal is lower with some atoms exchanged than in this order.", "The mean distance to the atoms that were nearest to each site goes from 2.08 to 2.18 Å with Ti on Al's site (6 N) and from 2.08 to 2.01 Å with Al on Ti's site (6 N).", "A learned potential (PET-OMat) gave DFT its first guess, and found no other low minimum by pushing the atoms around this pair, leaving aside any in which it goes back.", "The remaining notes are on the crystal's structure and ground state.", "Another structure of this formula, one from the Materials Project in space group R-3m, lies 50 meV per atom below the crystal."]}, "run_times": {"this_property": ["The learned potential PET-OMat, relaxations of a supercell with an antisite pair (72 atoms, 1 defect position): 26 s on 16 vCPUs (AMD EPYC).", "r²SCAN relaxation in a fixed cell, 2 runs (72 atoms, 3×3×3 k-mesh): 28 s (4 steps) and 78 s (5 steps) on 16 vCPUs (AMD EPYC).", "r²SCAN single point, 4 runs: from 11 s (4 atoms, 4,536 k-points) to 3.6 min (72 atoms, 252 k-points) on 16 vCPUs (AMD EPYC), summing to 6.8 min.", "r²SCAN single point (4 atoms, 486 k-points): 11 s on 4 vCPUs (AMD EPYC).", "Together these used 2.4 vCPU-hours.", "Its runs, timed or not, include those on the perfect crystal."]}}